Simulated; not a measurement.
{"formula": "CuInTe2", "space_group": "I-42d", "property": "the elastic constants, and the bulk, shear and Young's moduli", "method": {"name": "small strains, starting from the crystal as relaxed in optB86b-vdW", "program": "VASP 6.6.1", "run_in": "optB86b-vdW", "as_run": ["VASP strained the relaxed crystal, in optB86b-vdW."], "in_general": "The cell is strained slightly along each independent direction, its atoms are relaxed, and the elastic constants are read from the stresses, in the ground state's own method and magnetic order. The moduli are Hill's means for a dense polycrystal at 0 K. They say how a perfect crystal gives at first, and nothing of when it yields or breaks. Our DFT code, VASP or ABINIT gives the forces and stresses, and our own scripts fit the constants to them. Outside our DFT code they also relax the atoms, and they correct VASP's stress for its cutoff."}, "notes": ["VASP strained the relaxed crystal, in optB86b-vdW."], "values": {"bulk_modulus_in_GPa": 46, "shear_modulus_in_GPa": 19, "Young's_modulus_in_GPa": 50}, "structure": {"cell": {"a": 6.244, "c": 12.535}, "sites": [["Cu", "4a", 0, 0, 0], ["In", "4b", 0, 0, 0.5], ["Te", "8d", 0.214, 0.25, 0.125]], "relaxed_in": "optB86b-vdW", "starting_structure": "a measured one from the Crystallography Open Database"}, "notes_on_the_results": {"notes": ["Elastic constants in GPa (atoms relaxed under strains of about 2%, x along a and y in the plane of a and b): C₁₁ = 61.6, C₁₂ = 39.2, C₁₃ = 38.2, C₃₃ = 61.3, C₄₄ = 25.8, C₆₆ = 26.5.", "A polycrystal, by Hill's mean: bulk modulus 46.2 GPa, shear modulus 18.7 GPa, Young's modulus 49.5 GPa, Poisson's ratio 0.32."]}, "run_times": {"this_calculation": ["The learned potential PET-OMat, finite-difference Hessian to precondition DFT's relaxation, 4 runs (8 atoms): 8 to 10 s each on 4 vCPUs (Intel Xeon), summing to 35 s.", "VASP, optB86b-vdW relaxation in a fixed cell for the elastic constants, 4 runs (8 atoms, 11×11×11 k-mesh): from 11 min (2 steps) to 30 min (3 steps) on 16 vCPUs (Intel Xeon), summing to 85 min.", "Together these used 23 vCPU-hours."]}}